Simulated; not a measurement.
{"formula": "Ca2TiNbN4", "space_group": "P2/m", "property": "orbital make-up of the electronic states", "method": {"name": "r²SCAN, with Löwdin's projections of the states", "program": "our DFT code", "known_error": "In our tests on 61 crystals, our DFT code and VASP agreed within 0.05 eV on a centre and 1 point on a share nine times in ten, but another choice of orbitals often changes a share by 10 to 60% of itself, and typically moves a centre by 0.1 eV, or by 0.3 for an early metal's d and 0.7 for a metal's p."}, "notes": ["Our DFT code projects the states on free atoms' orbitals, made orthogonal by Löwdin's method, and our own script averages over energy, so counts and shares are approximate.", "A shell's centre is the mean energy of the middle 80% of its filled states, over all its element's atoms, and its marks are the means around their 10% and 90% points. Its count includes its share of the bonds, so a formally empty shell has one too.", "What a shell has below the lowest energy that is counted, as in the 2s bands of N, O and F, is left out, so its count can be short.", "Energies are from the Fermi level, and states are counted down to −12 eV. A shell may have gaps between its marks, so its centre is a mean and needn't be a level. Weight in a distant band can pull a mark far out, and the centre too.", "Densities of states are of both spins, and are converged to about 5%, except beside narrow peaks and in dips. Those at the Fermi level are averaged over about 0.1 eV, so beside a steep edge they take in its tail.", "The rest of the states lies in shells that aren't named, such as most elements' outer s, or in no orbital, as between the atoms. Most metals' empty p shells aren't projected on, so their neighbours' counts and shares take in part of that weight.", "The empty d shell of Ca is projected on for the shares, and not for the counts.", "The d shell of Ca is wide enough to take in part of the neighbours' states, so its weight at the Fermi level can be too high."], "structure": {"cell": {"a": 5.449, "b": 3.152, "c": 5.791, "beta": 108.24}, "sites": [["Ca", "1a", 0, 0, 0], ["Ca", "1e", 0.5, 0.5, 0], ["Ti", "1f", 0, 0.5, 0.5], ["Nb", "1g", 0.5, 0, 0.5], ["N", "2m", 0.236, 0, 0.7073], ["N", "2n", 0.2615, 0.5, 0.2887]], "relaxed_in": "r²SCAN", "starting_structure": "a calculated one from the Alexandria database"}, "values": {"filled_shells": {"Ti 3d": {"electrons_per_atom": 2.2, "centre_eV": -4.05, "lower_mark_eV": -5.6, "upper_mark_eV": -1.2}, "Nb 4d": {"electrons_per_atom": 3.0, "centre_eV": -4.7, "lower_mark_eV": -6.1, "upper_mark_eV": -1.3}, "N 2p": {"electrons_per_atom": 4.4, "centre_eV": -4.05, "lower_mark_eV": -5.7, "upper_mark_eV": -2.5}}, "states_at_the_fermi_level_per_eV_per_atom": 0.24, "mean_states_per_eV_per_atom_in_ranges_from_the_fermi_level": {"−1.5 to 0 eV": 0.083, "−0.3 to 0 eV": 0.19, "0 to 0.3 eV": 0.33, "0 to 1.5 eV": 0.4}, "shares_at_the_fermi_level_percent": {"Nb 4d": 33, "Ti 3d": 29, "N 2p": 20, "Ca 3d": 14, "the rest": 4}, "states_at_the_fermi_level_per_eV_per_atom_of_its_element": {"Ca 3d": 0.14, "Ti 3d": 0.56, "Nb 4d": 0.65, "N 2p": 0.095}}, "ground_state": {"method": "r²SCAN", "program": "our DFT code", "energy_above_hull_meV_per_atom": 38, "magnetic_order": "none"}, "notes_on_the_results": {"notes": ["Within 1.5 eV of the Fermi level the density of states, per eV and atom and averaged over about 0.1 eV, is highest (0.60) at +0.50 eV. It stays above half of that from +0.08 to +0.97 eV. Unaveraged, it is under 0.002, as in a gap or a very light band, from about −1.49 to −1.19 eV."]}, "run_times": {"this_property": ["Our DFT code, r²SCAN single point with density of states, 2 runs (8 atoms, 539 k-points, 3,276-point k-mesh for the density of states): 23 to 24 s each on 16 vCPUs (AMD EPYC).", "Of these, the runs added for the analysis of the shells (methods run: r²SCAN) used 6.4 vCPU-minutes.", "Of these, the runs added for the analysis of the Fermi level (methods run: r²SCAN) used 6.1 vCPU-minutes.", "A calculation may also rest on runs that weren't added for it."]}}